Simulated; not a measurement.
{"formula": "Ba2Ga6O11", "space_group": "Pnnm", "property": "point defect", "of": {"defect": "Si on Ga's site", "site": ["Ga", "8h", 0.1137, 0.2868, 0.2058]}, "method": {"name": "r²SCAN supercell at one k-point, searched from several starting structures in PBEsol, corrected for its size, and set against HSE06's band edges", "program": "VASP 6.6.1, with our DFT code for the band edges and the permittivity, and pydefect 0.10.1 for the correction"}, "notes": ["The remaining notes are on the crystal's structure and ground state.", "The gap in r²SCAN is typically 20 to 30% too narrow, by our tests."], "caution": "Some of these results are doubtful; see the notes after them.", "values": {"host_band_gap_eV": 4.54, "stable_charges": [1, 0], "transition_levels": [{"charges": "+1/0", "above_valence_band_eV": 4.51, "below_conduction_band_eV": 0.03, "kind": "shallow donor"}], "formation_energy_with_fermi_level_at_valence_band_top_eV": {"+1": -3.04, "0": 1.47}, "formation_energy_with_fermi_level_in_mid_gap_eV": -0.77, "growth_for_these_energies": {"favours_the_defect": "most", "chemical_potentials_from_elements_at_0_K_eV": {"Si": -2.71, "Ga": -0.02}, "in_equilibrium_with": ["solid BaGa₄O₇ (structure by analogy)", "solid GaO from our own calculations", "solid Ba₂Ga₂SiO₇ (structure by analogy)"]}}, "structure": {"cell": {"a": 5.096, "b": 22.998, "c": 8.805}, "sites": [["Ba", "4g", 0.0335, 0.155, 0], ["Ba", "4g", 0.3936, 0.6402, 0], ["Ga", "2a", 0, 0, 0], ["Ga", "2c", 0, 0.5, 0], ["Ga", "4e", 0, 0, 0.3328], ["Ga", "8h", 0.0103, 0.4272, 0.3207], ["Ga", "8h", 0.1137, 0.2868, 0.2058], ["O", "4g", 0.0605, 0.2989, 0], ["O", "4g", 0.3275, 0.0546, 0], ["O", "4g", 0.3279, 0.456, 0], ["O", "8h", 0.0063, 0.6529, 0.3208], ["O", "8h", 0.0278, 0.7835, 0.2632], ["O", "8h", 0.1442, 0.951, 0.1633], ["O", "8h", 0.1777, 0.548, 0.1576]], "relaxed_in": "r²SCAN", "starting_structure": "a calculated one from the Materials Project"}, "ground_state": {"method": "r²SCAN", "program": "our DFT code", "energy_above_hull_meV_per_atom": 0, "magnetic_order": "none"}, "notes_on_the_results": {"notes": ["Charges from +1 to −1 were calculated, in a supercell of 152 atoms whose images lie 10.2 Å apart. There, at one mean-value k-point, away from Γ, VASP relaxed 14 defect structures with PBEsol, and then, with r²SCAN, the best at each charge that the defect held. A relaxation stops, often at its first step in the second functional, once it is predicted to gain under 4 meV more in the first or 8 meV in the second, and that gain is counted. One that runs out of steps may have up to 50 meV left. The size correction (after Kumagai and Oba) uses a static permittivity of 11.5 to 13.1 by axis. Of three sites it is on the one that is lowest at a charge of +1, by 0.14 and 1.12 eV in PBEsol. Its other charges were started only there, and on another site its levels may differ. Of the five sites that Ga has, only three were calculated.", "Aligned by the mean electrostatic potential, HSE06's valence-band top lies 0.76 eV below r²SCAN's, and its conduction-band bottom 0.34 eV above r²SCAN's, whose gap is 3.44 eV with the supercell's settings. Unless it is said below, a deep level stays put while those edges move, so its depth changes by that edge's shift.", "The level (+1/0) is shallow: no deeper state of its electron was found by a search that began in PBEsol, and a hydrogen-like model with a calculated band mass of 0.34 free-electron masses binds it by roughly 0.03 eV.", "At a charge of +1, it has 4 O at 1.64 Å, where Ga had 4 O at 1.82 to 1.85 Å.", "With the Fermi level at the valence-band top, the formation energy is 7.33 eV at a charge of −1. By these runs that charge is never stable, and in a larger cell the defect may not keep it.", "O₂ is taken as no richer than at 1000 K and 1 bar, and all else is at 0 K. With the Fermi level less than 3.04 eV above the valence-band top its energy is below zero, so it would form until it had pushed the Fermi level back.", "Only the nearest neighbours are listed, so longer bonds may be left out. HSE06 often makes so wide a gap too narrow, by a few tenths of an eV or, in the widest, by over 2 eV, so levels may lie further from one edge or both than is given, and one just inside the true gap may be missed. The edges' error also passes into the formation energies of charged states, and of those with a shallow or localised carrier."], "on_the_method": {"known_error": "Twenty donors' levels were 0.15 eV from measured ones on average, but the seven deeper than 0.1 eV were 0.4 off and the worst 1.4; formation energies were 0.5 eV off for Schottky and Frenkel pairs, nearly all in halides, and a like calculation of neutral oxygen vacancies was 0.8 eV off."}}, "run_times": {"this_property": ["Our DFT code, r²SCAN single point (76 atoms, 15 k-points): 15 s on 16 vCPUs (AMD EPYC).", "Our DFT code, HSE06 single point with band energies (76 atoms, 6 k-points, bands at 1 k-point): 6.0 min on 32 vCPUs (Intel Xeon).", "Our DFT code, r²SCAN single point with band energies (76 atoms, 24 k-points, bands at 4 k-points): 31 s on 16 vCPUs (AMD EPYC).", "Our DFT code, r²SCAN DFPT Γ-point phonons, permittivity and Born charges with their ground state (76 atoms, 15 k-points, further k-points of its own for the field's response): 10 min on 16 vCPUs (AMD EPYC).", "pydefect, finite-size charge corrections, 20 runs: 2 to 11 s each on 4 vCPUs, summing to 72 s.", "Its runs, timed or not, include those on the perfect crystal, and any on an element, but not those behind its hull of competing phases."]}}